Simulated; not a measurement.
{"material": "amorphous Ge₃₀As₂₅Se₄₅", "nominal_atomic_percent": {"As": 25.0, "Ge": 30.0, "Se": 45.0}, "how_its_cells_were_made": "A learned potential (a NEP) cooled 6 melts of about 100 atoms (starting temperature 1200 K) at 0.7 K/ps, under 0.3 GPa, and another, PET-MAD, annealed them. VASP, in r²SCAN+rVV10 without spin, then relaxed each glass's atoms and volume at 0 K. The melts were cooled under a load, which was chosen to bring six trial glasses near their measured densities. So fast a quench leaves more disorder than a real glass has, and the composition may really crystallise or unmix.", "cell": "Number 1 of 6. One cell's values scatter about the glass's.", "atoms_in_the_cell": {"As": 24, "Ge": 29, "Se": 44}, "structure": {"method": "A learned potential's quench, last relaxed in r²SCAN+rVV10 by our DFT code.", "cubic_cell_side_angstrom": 13.881, "positions_angstrom": {"As": [[7.25, 6.43, 6.72], [2.72, 4.71, 2.59], [5.68, 12.93, 12.16], [6.9, 2.7, 13.05], [1.02, 13.61, 2.07], [0.73, 2.73, 4.01], [1.68, 12.38, 11.22], [12.97, 6.49, 3.78], [6.02, 2.68, 10.74], [7.86, 13.24, 1.48], [8.94, 5.8, 13.66], [4.73, 1.5, 1.8], [13.4, 4.61, 5.28], [0.77, 3.32, 1.63], [5.9, 13.2, 4.74], [4.33, 0.94, 11.24], [13.31, 2.83, 8.79], [6.66, 9.04, 3.54], [0.5, 9.09, 11.23], [0.12, 11.05, 12.7], [5.49, 13.08, 2.29], [5.71, 5.67, 4.93], [7.0, 6.67, 3.06], [2.66, 10.18, 10.57]], "Ge": [[2.8, 1.01, 3.37], [2.44, 5.66, 12.91], [9.27, 3.43, 12.95], [11.06, 0.41, 13.17], [9.94, 13.54, 3.13], [7.47, 5.97, 10.25], [1.42, 5.66, 6.46], [7.49, 10.27, 7.74], [2.49, 5.05, 9.81], [10.37, 6.83, 11.92], [0.6, 5.74, 1.99], [13.09, 11.08, 6.04], [10.49, 10.61, 12.41], [2.12, 10.72, 0.19], [4.25, 7.48, 5.76], [4.07, 3.5, 8.55], [9.27, 6.42, 4.16], [12.67, 0.88, 6.35], [8.96, 9.93, 3.97], [0.94, 11.52, 3.44], [7.93, 10.83, 0.83], [7.54, 0.35, 13.04], [6.11, 12.38, 9.81], [5.74, 5.5, 8.46], [13.1, 10.37, 9.57], [10.74, 3.34, 10.93], [7.83, 1.8, 9.07], [7.04, 1.5, 4.95], [11.94, 1.12, 10.05]], "Se": [[5.85, 9.77, 1.44], [9.63, 9.44, 1.79], [8.81, 12.06, 4.83], [12.8, 9.22, 7.48], [3.24, 4.18, 6.31], [0.73, 6.24, 8.64], [7.81, 12.66, 8.16], [9.14, 7.69, 10.06], [0.68, 6.96, 13.87], [4.42, 7.53, 8.11], [2.72, 13.03, 0.48], [5.88, 10.05, 9.51], [1.96, 7.67, 5.24], [3.74, 9.7, 12.69], [10.97, 5.66, 2.66], [1.46, 11.78, 5.77], [1.6, 3.81, 11.72], [9.37, 1.57, 4.56], [0.33, 12.47, 9.25], [12.08, 5.32, 11.32], [5.09, 9.68, 5.17], [6.17, 2.86, 3.1], [8.11, 10.35, 12.42], [10.87, 11.08, 10.14], [8.97, 4.92, 5.97], [9.98, 8.38, 5.37], [6.83, 6.06, 12.56], [2.1, 9.74, 2.34], [9.37, 0.11, 11.5], [11.65, 12.73, 6.98], [11.59, 8.59, 13.03], [4.16, 13.61, 9.15], [3.51, 6.79, 11.15], [11.35, 2.59, 7.31], [6.4, 2.47, 7.02], [11.04, 12.14, 0.36], [12.57, 10.72, 3.76], [10.35, 2.12, 0.83], [12.82, 1.1, 3.97], [4.07, 5.13, 0.69], [13.12, 1.03, 12.29], [8.92, 4.12, 9.41], [3.74, 0.21, 5.38], [0.85, 1.45, 7.31]]}}, "density": {"method": "The volume that VASP's r²SCAN+rVV10 gave after the learned potential's quench.", "known_error": "It was about 4% under the measured density in 32 chalcogenide glasses and films.", "g_per_cm3": 4.58}, "thermal_conductivity": {"method": "Calculated by the harmonic theory of Allen and Feldman, in r²SCAN+rVV10 without spin, by our plane-wave PAW DFT code. That relaxed the cell's atoms again at its volume, to 0.003 eV/Å, and found its force constants by perturbation theory, at 300 eV and Γ. They were interpolated to 4×4×4 wavevectors. The long-ranged forces of the Born charges are left out in this cell, where the filled and empty levels at that k-point, which may be a defect's, lie within 0.5 eV, and the levels there are smeared by 0.05 eV. A mode's diffusivity sums its couplings to the others by the heat flux, and we gave that sum's delta function a Gaussian's standard deviation of 0.45 meV, which is four spacings of the lower half of the modes. The modes have Bose–Einstein statistics, and the structure is frozen at every temperature. Anharmonicity, the long free paths of sound waves, any electrons' heat and a film's interfaces are left out.", "known_error": "It usually reads low, and it failed its check on changes. For about 35 chalcogenide glasses and films at room temperature, it gave a median of about 0.75 of the measured value, and 0.6 to 1.15 for eight in ten. Most bulk selenides read about 0.7, as did Ge₂Sb₂Te₅, the best-measured film, while one laboratory's films and two Te-rich glasses mostly read high. It followed the changes among bulk Ge–Ga–Se glasses, but among like tellurides it did worse than assuming none. Other temperatures are unchecked, and many such glasses soften or crystallise below 600 K.", "at_300_k_w_per_m_k": 0.15, "along_x_y_and_z_at_300_k_w_per_m_k": [0.133, 0.143, 0.174], "by_temperature_w_per_m_k": {"100 K": 0.135, "150 K": 0.143, "200 K": 0.147, "250 K": 0.149, "300 K": 0.15, "400 K": 0.151, "500 K": 0.152, "600 K": 0.152}}, "run_times": ["r²SCAN+rVV10 relaxation, perturbation theory and Allen–Feldman sums in our DFT code (97 atoms): 557 s on 16 vCPUs (AMD EPYC)."]}